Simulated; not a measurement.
{"formula": "CuPdF5", "space_group": "Immm", "property": "magnetic ground state among collinear orders", "method": {"name": "r²SCAN", "program": "dft", "known_error": "On insulators without a U in our tests, it told rightly whether a magnet has a net moment or is an antiferromagnet in 124 of 135, missed measured ordered moments by 0.4 μB on average, and gave an order to 9 of 22 that really have none. Its competing phases and elements may have used any of our builds. Put on one zero, their energies agreed within 0.13 meV per atom in nine of ten, but about one magnetic run in fifty ended in another state."}, "notes": ["The moments are spins alone, and a site's is that within a sphere whose radius is about 0.4 of its atom's shortest bond.", "A label such as F2 counts that element's sites, in the structure's order."], "caution": "Some of these results are doubtful; see the notes after them.", "values": {"magnetic_order": "antiferromagnetic", "kind_of_order_is_decided_in_this_method": true, "net_moment_μB_per_formula_unit": 0.0, "site_moments_μB": {"Cu": [0.83, -0.83], "Pd": [0.75, -0.75], "F2": [0.05, -0.05]}, "list_of_orders": [{"order": "spins opposed in all of the Cu–Cu pairs at 3.66 Å, all of the Pd–Pd pairs at 3.66 Å, half of the Cu–Pd pairs at 3.67 Å, all at 3.92 Å and all of the Cu–Cu pairs at 6.37 Å (0.9 μB on Pd)", "energy_meV_per_magnetic_atom": -63}, {"order": "the ground state's order (spins opposed in all of the Cu–Cu pairs at 3.66 Å, all of the Pd–Pd pairs at 3.66 Å, half of the Cu–Pd pairs at 3.67 Å, all at 3.92 Å and none of the Cu–Cu pairs at 6.37 Å)", "energy_meV_per_magnetic_atom": -63}, {"order": "spins opposed in all of the Cu–Cu pairs at 3.66 Å, all of the Pd–Pd pairs at 3.66 Å, half of the Cu–Pd pairs at 3.67 Å, half at 3.92 Å and none of the Cu–Cu pairs at 6.37 Å", "energy_meV_per_magnetic_atom": -27}, {"order": "Cu opposed to Pd (spins opposed in none of the Cu–Cu pairs at 3.66 Å, none of the Pd–Pd pairs at 3.66 Å, all of the Cu–Pd pairs at 3.67 Å, all at 3.92 Å and none of the Cu–Cu pairs at 6.37 Å) (0.9 μB on Pd)", "energy_meV_per_magnetic_atom": 0}]}, "structure": {"cell": {"a": 3.61, "b": 6.396, "c": 7.91}, "sites": [["Cu", "2a", 0, 0, 0], ["Pd", "2c", 0.5, 0.5, 0], ["F", "2b", 0, 0.5, 0.5], ["F", "4g", 0, 0.3105, 0], ["F", "4i", 0, 0, 0.2537]], "relaxed_in": "r²SCAN", "starting_structure": "a calculated one from the Alexandria database"}, "ground_state": {"method": "r²SCAN", "program": "dft", "energy_above_hull_meV_per_atom": 63}, "notes_on_the_results": {"notes": ["By their coarse meshes of k-points, the list's energies can be several meV off.", "Spins are opposed in all of the Cu–Cu pairs at 3.61 Å and in all of the Pd–Pd pairs at 3.61 Å. The spins form (102) layers 1.3 Å apart, two up and two down. The pairs that F bridges at over 140° are Cu–F–Cu at 3.61 Å (180°), all opposed; and Cu–F–Pd at 3.95 Å (180°), all opposed.", "This is the lowest state found from 11 collinear starts. The list's distances and energies, per Cu or Pd atom, are from rougher runs with fewer k-points, on the structure relaxed from parallel spins. With the two compared states relaxed and with the full k-points, this state lies 74 meV per Cu or Pd atom below the state that parallel spins led to. The order that is lowest in the list has no final run to set against this one, so the pattern of the opposed spins is in doubt. Some spins of a parallel start turned over by themselves, so there is no relaxed parallel state to compare with. The list leaves out further states, from +3.7 up.", "In its magnetic order, a distortion shifts atoms by up to 0.01 Å, which is averaged out in the structure that is given.", "Without a U, the gap in r²SCAN of a compound with moments on an open d shell can be several times too narrow."]}}